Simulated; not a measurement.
{"material": "amorphous Ag₂₅Sb₁₄Ge₉Te₅₂", "nominal_atomic_percent": {"Ag": 25.0, "Ge": 9.0, "Sb": 14.0, "Te": 52.0}, "how_its_cells_were_made": "The learned potential PET-MAD-S 1.6 cooled 6 melts of about 100 atoms (starting temperature 1100 K) at 8.4 to 8.9 K/ps, under 1 GPa and with its pressure corrected to DFT's, to 45% of their starting temperature, and then to 300 K in a few ps. VASP, in r²SCAN+rVV10 without spin, then relaxed each glass's atoms and volume at 0 K. The melts were cooled under a load, which was chosen to bring six trial glasses near their measured densities. So fast a quench leaves more disorder than a real glass has, and the composition may really crystallise or unmix.", "cell": "Number 1 of 6. One cell's values scatter about the glass's.", "atoms_in_the_cell": {"Ag": 24, "Ge": 9, "Sb": 14, "Te": 51}, "structure": {"method": "A learned potential's quench, last relaxed in r²SCAN+rVV10 by our DFT code.", "cubic_cell_side_angstrom": 14.272, "positions_angstrom": {"Ag": [[7.46, 5.65, 6.13], [1.35, 3.84, 4.08], [0.09, 7.41, 2.72], [5.04, 5.28, 7.72], [1.47, 0.47, 10.95], [2.6, 12.78, 2.09], [3.6, 11.2, 6.88], [11.86, 2.6, 12.92], [5.21, 14.1, 12.73], [9.71, 2.18, 9.19], [0.35, 2.51, 6.63], [2.63, 1.19, 8.05], [0.43, 1.76, 13.39], [8.19, 0.41, 12.94], [8.82, 4.4, 0.37], [11.79, 11.1, 5.11], [2.62, 10.74, 14.16], [8.3, 12.14, 8.04], [10.19, 4.95, 5.71], [8.1, 9.52, 0.21], [2.98, 13.52, 4.97], [13.39, 11.67, 2.42], [5.55, 12.43, 8.73], [0.17, 0.09, 1.66]], "Ge": [[10.28, 0.62, 2.85], [12.28, 6.57, 6.67], [4.52, 2.18, 2.6], [13.53, 8.79, 13.17], [7.08, 9.64, 11.21], [11.21, 7.93, 2.28], [6.59, 3.96, 11.37], [3.13, 3.42, 10.85], [11.07, 5.67, 13.74]], "Sb": [[6.5, 0.4, 3.23], [4.85, 6.81, 14.09], [5.41, 10.38, 3.46], [0.06, 10.01, 7.32], [5.06, 4.62, 3.74], [10.65, 12.35, 1.75], [14.12, 12.44, 8.84], [6.34, 1.91, 6.9], [12.92, 4.14, 2.82], [13.38, 12.69, 13.52], [9.24, 6.6, 9.42], [1.07, 6.49, 9.34], [10.52, 12.42, 10.87], [2.35, 7.47, 5.12]], "Te": [[6.37, 10.24, 7.09], [6.17, 8.31, 9.11], [2.12, 1.32, 3.25], [4.83, 2.15, 14.23], [11.22, 0.74, 7.22], [5.35, 11.68, 11.39], [0.81, 5.42, 6.37], [9.02, 12.09, 13.71], [3.15, 9.6, 11.7], [12.67, 4.92, 11.67], [2.47, 8.78, 8.16], [11.38, 4.6, 9.2], [5.15, 1.73, 10.47], [7.63, 4.29, 8.85], [6.76, 5.82, 1.68], [2.52, 5.89, 2.52], [8.99, 2.98, 12.26], [8.31, 14.18, 10.12], [2.5, 3.56, 13.5], [3.96, 5.82, 10.25], [5.45, 12.65, 1.58], [7.66, 3.29, 4.74], [5.19, 7.23, 5.59], [12.83, 0.41, 11.58], [7.35, 7.39, 12.71], [10.35, 5.36, 2.85], [8.84, 14.12, 6.04], [2.69, 10.77, 4.19], [8.26, 1.58, 1.22], [4.98, 9.52, 0.73], [5.51, 13.6, 6.02], [1.33, 7.39, 12.22], [11.98, 2.88, 5.58], [0.6, 13.91, 6.4], [10.93, 8.34, 13.26], [3.85, 3.11, 6.41], [12.95, 13.53, 4.32], [9.42, 7.49, 6.71], [9.17, 11.31, 3.95], [11.3, 11.84, 7.97], [0.91, 2.94, 9.6], [13.63, 5.67, 0.52], [13.38, 10.78, 11.41], [12.61, 8.43, 4.64], [9.3, 10.07, 9.87], [0.4, 9.71, 1.11], [12.24, 1.82, 1.28], [2.75, 12.92, 9.16], [12.83, 8.23, 8.93], [8.63, 8.75, 2.87], [1.85, 13.43, 13.65]]}}, "density": {"method": "The volume that VASP's r²SCAN+rVV10 gave after the learned potential's quench.", "known_error": "It was about 4% under the measured density in 32 chalcogenide glasses and films.", "g_per_cm3": 6.54}, "thermal_conductivity": {"method": "Calculated by the harmonic theory of Allen and Feldman, in r²SCAN+rVV10 without spin, by our plane-wave PAW DFT code. That relaxed the cell's atoms again at its volume, to 0.003 eV/Å, and found its force constants by perturbation theory, at 420 eV and Γ. They were interpolated to 4×4×4 wavevectors. The long-ranged forces of the Born charges are left out in this cell, where the filled and empty levels at that k-point, which may be a defect's, lie within 0.5 eV, and the levels there are smeared by 0.05 eV. A mode's diffusivity sums its couplings to the others by the heat flux, and we gave that sum's delta function a Gaussian's standard deviation of 0.29 meV, which is four spacings of the lower half of the modes. The modes have Bose–Einstein statistics, and the structure is frozen at every temperature. Anharmonicity, the long free paths of sound waves, any electrons' heat and a film's interfaces are left out.", "known_error": "It usually reads low, and it failed its check on changes. For about 35 chalcogenide glasses and films at room temperature, it gave a median of about 0.75 of the measured value, and 0.6 to 1.15 for eight in ten. Most bulk selenides read about 0.7, as did Ge₂Sb₂Te₅, the best-measured film, while one laboratory's films and two Te-rich glasses mostly read high. It followed the changes among bulk Ge–Ga–Se glasses, but among like tellurides it did worse than assuming none. Other temperatures are unchecked, and many such glasses soften or crystallise below 600 K.", "at_300_k_w_per_m_k": 0.174, "along_x_y_and_z_at_300_k_w_per_m_k": [0.171, 0.177, 0.173], "by_temperature_w_per_m_k": {"100 K": 0.163, "150 K": 0.169, "200 K": 0.172, "250 K": 0.173, "300 K": 0.174, "400 K": 0.174, "500 K": 0.175, "600 K": 0.175}}, "run_times": ["r²SCAN+rVV10 relaxation, perturbation theory and Allen–Feldman sums in our DFT code (98 atoms): 3,815 s on 16 vCPUs (AMD EPYC)."]}